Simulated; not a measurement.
{"formula": "BaCu2S2", "space_group": "Fddd", "property": "band gap", "method": {"name": "HSE06, without phonons or spin–orbit coupling, but for the values that name the coupling", "program": "dft", "known_error": "In our tests on 80 compounds of Cu or Ag, HSE06 missed the measured gap by 0.35 eV on average, and was usually too narrow."}, "structure": {"origin_choice": 2, "cell": {"a": 7.398, "b": 10.377, "c": 10.433}, "sites": [["Ba", "8a", 0.125, 0.125, 0.125], ["Cu", "16f", 0.125, 0.5041, 0.125], ["S", "16g", 0.125, 0.125, 0.429]], "relaxed_in": "r²SCAN", "starting_structure": "a calculated one from the Alexandria database"}, "values": {"band_gap_eV": 2.07, "gap_type": "direct", "valence_top_at": "Γ", "conduction_bottom_at": "Γ", "least_direct_gap_eV": 2.07, "band_gap_with_spin_orbit_eV": 2.06}, "measured": ["Measured on BaCu2S2 (α, Pnma): band gap 2.3 eV.", "Measured on BaCu2S2 (phase not stated): band gap 2.3 eV."], "ground_state": {"method": "r²SCAN", "program": "dft", "energy_above_hull_meV_per_atom": 57, "band_gap_eV": 1.42, "magnetic_order": "none"}, "notes_on_the_results": {"notes": ["The gap with spin–orbit coupling is HSE06's, less the 0.01 eV that the coupling takes from the gap in r²SCAN on this structure.", "The remaining notes are on the crystal's structure and ground state.", "The crystal lies 57 meV per atom above another structure of this formula, one from our own calculations in space group P2_1/c.", "Another structure of this formula, a measured one (COD 1521193) in space group Pnma, lies 47 meV per atom below the crystal."]}, "run_times": {"this_property": ["HSE06 single point with band energies (10 atoms, 105 k-points, bands at 4 k-points): 21 s on 16 vCPUs (AMD EPYC).", "r²SCAN+SOC single point with band energies (10 atoms, 45 k-points, with a search for the band edges over many further k-points): 20 s on 16 vCPUs (AMD EPYC).", "Together these used 11 vCPU-minutes.", "Of these, the runs added for a study of the band edges with spin–orbit coupling (methods run: r²SCAN+SOC) used 5.3 vCPU-minutes.", "A calculation may also rest on runs that weren't added for it."]}}